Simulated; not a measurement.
{"property": "binding energies and charge levels of a defect pair", "host": "wurtzite AlN", "formula": "AlN", "space_group": "P6_3mc", "defect": "Mg on a site of Al next to S on a site of N", "symbol": "Mg_Al–S_N", "method": "The defects' values and the gaps are calculated by DFT, and not measured. The main ones are the hybrid HSE06's, with PBE0's and r²SCAN's beside them where those were obtained. The program is the DFT code, a plane-wave PAW code, at 420 eV, with one mean-value k-point in each supercell. In every functional the cell is held at r²SCAN's lattice, and the host's sites and the distances between them are r²SCAN's. At each charge r²SCAN relaxed many starts in the small cell (sites, bonds made or broken, spins and random moves), and the best of those in the main cell. HSE06 then relaxed the best few at the charges that might be stable, with further starts where a carrier might settle on one atom. PBE0, whose gap is wider, relaxed HSE06's lowest states again. Charged cells have Kumagai and Oba's correction (Phys. Rev. B 89, 195205), by our own code, with the static permittivity. Band edges are the perfect crystal's in the same functional, a hybrid's from a coarse mesh plus r²SCAN's change to a fine one, and they aren't shifted to the measured gap. As a check of the size, r²SCAN's lowest structures were relaxed again in the large cell. There is no spin–orbit coupling, dispersion term or vibrational energy. Each run's spin is collinear and fixed. Open shells with no net spin were tried only on dangling bonds in a covalent crystal, or where some moments had turned over by themselves. Holes on separate anions were mostly tried only with parallel spins, so their net spin is undecided.", "known_error": "Against 60 measured levels of pairs, most of them in Si and none a deep one in an oxide, this method's HSE06 missed by 0.09 eV on average and by at most 0.42, so close levels or spins may be in the wrong order, and 14 of the 60 came out metastable or at or beyond a band's edge. Against 18 measured binding energies HSE06 missed by 0.21 eV on average and by at most 0.74, nearly always binding too strongly. Other functionals' values weren't checked against measurements. Levels in wide-gap oxides and nitrides are probably less sure, since they move with the share of exact exchange. The large cell moved about 95% of r²SCAN's levels and bindings by 0.09 eV or less, though it tends to move a layered host's further. Searching 61 defects again, with three times the random moves, found a lower state in HSE06 for 5 of them, by 0.2 to 0.5 eV, and at 7 of 183 stable charges.", "definitions": "The two parts are nearest neighbours of their kinds of site, and an interstitial lies beside its partner or on an atom beside it. A binding energy is the separate parts' energy less the pair's, so it's positive where they attract. At a fixed charge the parts share it in the cheapest way that their counted states allow, which may leave a hole (h⁺) or an electron (e⁻) to the crystal. At a given Fermi level each has its own stable charge, and electrons come and go at that level. A neutral defect is the lowest of its neutral state and its charged ones with their carriers given to the crystal, at the band's edge or self-trapped. Each charge has the lowest sites, shape and spin that were found for it, so a level may join states on unlike sites. Levels are thermodynamic. Stable charges, structures and unlabelled values are HSE06's. A level at or just beyond an edge is of a localised state, and may lie inside the real gap, above all where HSE06's is too narrow. Another functional's values are for the same charges, from its own valence band, and may lie outside its own gap. They're left out where no such state was obtained in it, or its lowest isn't counted. A state isn't counted if a carrier has over 30% of its weight spread on the far half of the atoms, so shallow, hydrogen-like levels are missing, and such a donor or acceptor shows as charged across the gap. Nor is one in which the host breaks down at an extreme charge, by joining its anions with more holes than the parts bring or by further atoms leaving their sites, though most that have a milder charge's shape do count, as do most pairs with v_O at +2. Such states weren't searched in full. A state's energy is its cell's less the perfect cell's, with its electrons exchanged at the valence band's top and no reservoir for its atoms. Its nearest atoms are in Å from its middle. An atom's moment is the spin in its share of the cell, which can be a neighbour's dangling bond's. A small v is a vacancy.", "notes_with_values_in_HSE06_unless_they_name_another_method": [], "band_gap_eV": {"HSE06": 5.6, "PBE0": 6.32, "r2SCAN": 4.88}, "binding_energies": {"at_fixed_charge": [{"reaction": "Mg_Al(0) + S_N(+1) → Mg_Al–S_N(+1)", "binding_eV": {"HSE06": 0.35, "PBE0": 0.35, "r2SCAN": 0.33, "r2SCAN_in_the_large_cell": 0.32}}, {"reaction": "Mg_Al(-1) + S_N(+1) → Mg_Al–S_N(0)", "binding_eV": {"HSE06": 0.74, "PBE0": 0.74, "r2SCAN": 0.75, "r2SCAN_in_the_large_cell": 0.75}}], "by_fermi_level_in_HSE06": [{"fermi_level": "the valence band's top", "reaction": "Mg_Al(0) + S_N(+1) → Mg_Al–S_N(+1)", "binding_eV": {"HSE06": 0.35}}, {"fermi_level": "mid-gap", "reaction": "Mg_Al(-1) + S_N(+1) → Mg_Al–S_N(0)", "binding_eV": {"HSE06": 0.74}}, {"fermi_level": "the conduction band's bottom", "reaction": "Mg_Al(-1) + S_N(0) → Mg_Al–S_N(0) + e⁻", "binding_eV": {"HSE06": 0.44}}], "between_neutral_defects_in_HSE06": {"binding_eV": {"HSE06": 5.36}, "with_their_carriers_in_the_crystal": []}, "further_apart_in_r2SCAN": {"charge": 0, "about": "Some pairings beyond nearest neighbours, on the nearest pair's kinds of site, each relaxed once at its spin, with no search. A negative energy means that it's bound more strongly.", "pairings": [{"sites_apart_Å": 3.08, "energy_above_the_nearest_pair_eV": {"r2SCAN": 0.05}}, {"sites_apart_Å": 3.64, "energy_above_the_nearest_pair_eV": {"r2SCAN": 0.24}}, {"sites_apart_Å": 3.64, "energy_above_the_nearest_pair_eV": {"r2SCAN": 0.3}}, {"sites_apart_Å": 4.37, "energy_above_the_nearest_pair_eV": {"r2SCAN": 0.33}}, {"sites_apart_Å": 4.37, "energy_above_the_nearest_pair_eV": {"r2SCAN": 0.34}}]}}, "stable_charges_in_HSE06": [1, 0], "charge_transition_levels": [{"transition": "(+1/0)", "above_valence_band_eV": {"HSE06": 0.28, "PBE0": 0.65, "r2SCAN": -0.13, "r2SCAN_in_the_large_cell": -0.14}, "below_conduction_band_in_HSE06_eV": 5.32}], "levels_at_or_just_beyond_an_edge_in_HSE06": [{"transition": "(0/-1)", "above_valence_band_eV": {"HSE06": 5.71, "PBE0": 6.09, "r2SCAN": 5.07, "r2SCAN_in_the_large_cell": 5.07}, "below_conduction_band_in_HSE06_eV": -0.11, "below_conduction_band_in_PBE0_eV": 0.23}], "parts_alone": {"Mg_Al": {"stable_charges_in_HSE06": [0, -1], "charge_transition_levels": [{"transition": "(0/-1)", "above_valence_band_eV": {"HSE06": 0.68, "PBE0": 1.04, "r2SCAN": 0.29, "r2SCAN_in_the_large_cell": 0.3}, "below_conduction_band_in_HSE06_eV": 4.92}]}, "S_N": {"stable_charges_in_HSE06": [1, 0], "charge_transition_levels": [{"transition": "(+1/0)", "above_valence_band_eV": {"HSE06": 5.29, "PBE0": 5.67, "r2SCAN": 4.65, "r2SCAN_in_the_large_cell": 4.67}, "below_conduction_band_in_HSE06_eV": 0.3}], "levels_at_or_just_beyond_an_edge_in_HSE06": [{"transition": "(0/-1)", "above_valence_band_eV": {"HSE06": 5.71, "PBE0": 6.09, "r2SCAN": 5.27, "r2SCAN_in_the_large_cell": 5.22}, "below_conduction_band_in_HSE06_eV": -0.11, "below_conduction_band_in_PBE0_eV": 0.24}]}}, "states": [{"method": "HSE06", "charge": 3, "stable_for_fermi_levels_eV": null, "net_spin_μB": 3, "structure": "One Mg lies 0.80 Å from a 4-fold site of Al, with 4 N at 2.05 to 2.18 Å and 1 S at 2.38 Å. One S lies 0.32 Å from a 4-fold site of N, with 3 Al at 2.27 Å and 1 Mg at 2.38 Å. Those two atoms are 2.38 Å apart. Its largest moments, in μB, are 0.69 on N, 0.69 on N, 0.69 on N and 0.20 on S.", "energy_eV": {"HSE06": -1901.128}, "of_which_Kumagai_Oba_correction_eV": 1.971}, {"method": "HSE06", "charge": 2, "stable_for_fermi_levels_eV": null, "net_spin_μB": 2, "structure": "One Mg lies 0.70 Å from a 4-fold site of Al, with 4 N at 1.95 to 2.28 Å and 1 S at 2.37 Å. One S lies on a 4-fold site of N, with 3 Al at 2.23 to 2.26 Å and 1 Mg at 2.37 Å. Those two atoms are 2.37 Å apart. Its largest moments, in μB, are 0.70 on N, 0.69 on N and 0.12 on S.", "energy_eV": {"HSE06": -1901.717}, "of_which_Kumagai_Oba_correction_eV": 0.924}, {"method": "HSE06", "charge": 1, "stable_for_fermi_levels_eV": [0.0, 0.28], "net_spin_μB": 1, "structure": "One Mg lies 0.59 Å from a 4-fold site of Al, with 4 N at 1.96 to 2.41 Å and 1 S at 2.35 Å. One S lies on a 4-fold site of N, with 3 Al at 2.19 to 2.22 Å and 1 Mg at 2.35 Å. Those two atoms are 2.35 Å apart. Its largest moments, in μB, are 0.70 on N.", "energy_eV": {"HSE06": -1901.893}, "of_which_Kumagai_Oba_correction_eV": 0.266, "nearest_atoms": ["Mg -0.05 0.03 -1.17", "S 0.05 -0.03 1.17", "N -1.71 -1.01 -1.29", "N 0.01 1.99 -1.28", "N 1.78 -1.03 -1.27", "Al 1.81 -1.05 2.00", "Al -1.76 -1.04 1.97", "Al 0.01 2.05 1.97", "N -0.01 0.00 -3.58"], "next_state_found": {"method": "HSE06", "higher_by_eV": {"HSE06": 0.13}, "net_spin_μB": 1, "structure": "One S lies on a 4-fold site of N, with 3 Al at 2.19 to 2.26 Å and 1 Mg at 2.28 Å. One Mg lies 0.40 Å from a 4-fold site of Al, with 3 N at 1.94 to 2.12 Å and 1 S at 2.28 Å. Those two atoms are 2.28 Å apart. Its largest moments, in μB, are 0.65 on N."}}, {"method": "HSE06", "charge": 0, "stable_for_fermi_levels_eV": [0.28, 5.6], "net_spin_μB": 0, "structure": "One Mg lies 0.48 Å from a 4-fold site of Al, with 4 N at 1.99 to 2.53 Å and 1 S at 2.34 Å. One S lies on a 4-fold site of N, with 3 Al at 2.19 Å and 1 Mg at 2.34 Å. Those two atoms are 2.34 Å apart.", "energy_eV": {"HSE06": -1901.61}, "of_which_Kumagai_Oba_correction_eV": 0, "nearest_atoms": ["Mg 0.00 0.00 -1.17", "S 0.00 0.00 1.17", "N 1.71 -0.99 -1.37", "N -1.71 -0.99 -1.37", "N 0.00 1.98 -1.37", "Al 1.78 -1.04 1.89", "Al -1.79 -1.04 1.89", "Al 0.00 2.07 1.89", "N 0.00 0.00 -3.70"], "next_state_found": {"method": "HSE06", "higher_by_eV": {"HSE06": 0.05}, "net_spin_μB": 0, "structure": "One Mg lies 0.36 Å from a 4-fold site of Al, with 3 N at 1.98 to 2.00 Å and 1 S at 2.28 Å. One S lies on a 4-fold site of N, with 3 Al at 2.18 to 2.23 Å and 1 Mg at 2.28 Å. Those two atoms are 2.28 Å apart."}}, {"method": "HSE06", "charge": -1, "stable_for_fermi_levels_eV": null, "net_spin_μB": 1, "structure": "One S lies on a 4-fold site of N, with 3 Al at 2.19 to 2.28 Å and 1 Mg at 2.34 Å. One Mg lies 0.42 Å from a 4-fold site of Al, with 3 N at 1.99 Å and 1 S at 2.34 Å. Those two atoms are 2.34 Å apart. Its largest moments, in μB, are 0.28 on Al.", "energy_eV": {"HSE06": -1895.903}, "of_which_Kumagai_Oba_correction_eV": 0.122}, {"method": "HSE06", "charge": -2, "stable_for_fermi_levels_eV": null, "net_spin_μB": 0, "structure": "One S lies on a 4-fold site of N, with 3 Al at 2.18 to 2.34 Å and 1 Mg at 2.33 Å. One Mg lies 0.38 Å from a 4-fold site of Al, with 3 N at 1.98 to 2.00 Å and 1 S at 2.33 Å. Those two atoms are 2.33 Å apart. Of the host's other atoms, these have drawn together: Al–Al from 3.11 to 2.47 Å and Al–Al from 3.11 to 2.46 Å.", "energy_eV": {"HSE06": -1889.782}, "of_which_Kumagai_Oba_correction_eV": 0.625}], "search": {"charges_tried": [-2, -1, 0, 1, 2, 3, 4], "r2SCAN_relaxations_in_the_small_cell": 374, "r2SCAN_relaxations_in_the_main_cell": 38, "HSE06_relaxations": 20}, "host_crystal": {"lattice": "relaxed in r²SCAN", "primitive_cell_Å": ["3.1066 0.0000 0.0000", "-1.5533 2.6904 0.0000", "0.0000 0.0000 4.9785"], "atoms_Å": ["Al 0.0000 1.7936 0.0010", "Al 1.5533 0.8968 2.4902", "N 0.0000 1.7936 1.9008", "N 1.5533 0.8968 4.3900"], "static_permittivity_in_r2SCAN_xx_yy_zz": [7.7, 7.7, 9.1], "supercells": {"small": {"atoms": 72, "nearest_image_Å": 9.6}, "main": {"atoms": 160, "nearest_image_Å": 12.4, "matrix": [[-4, 0, 0], [1, -2, 2], [2, 5, 0]], "k_point": [0.188, 0.145, 0.25]}, "large": {"atoms": 320, "nearest_image_Å": 15.9}}}, "run_times": ["search of many r²SCAN relaxations, four at a time, in the small cell, 11 runs (72 atoms): 371 to 908 s each on 16 vCPUs (AMD EPYC).", "r²SCAN relaxation, in the main cell, 44 runs: 26 to 317 s each on 8 vCPUs (AMD EPYC).", "HSE06 band edges, in the primitive cell (4 atoms): 8 s on 32 vCPUs (AMD EPYC).", "r²SCAN band edges, in the primitive cell, 2 runs (4 atoms): 6 to 10 s each on 32 vCPUs (AMD EPYC).", "HSE06 relaxation, in the main cell, 21 runs: 5 to 16 s each on one H100.", "r²SCAN relaxation, in the large cell: 29 s on 32 vCPUs (AMD EPYC).", "r²SCAN relaxation, in the large cell, 4 runs: 5 to 10 s each on one H100.", "PBE0 relaxation, in the main cell, 5 runs: 4 to 9 s each on one H100.", "PBE0 band edges, in the primitive cell (4 atoms): 9 s on 32 vCPUs (AMD EPYC)."]}